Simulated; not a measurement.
{"material": "amorphous Ga₀.₈Hf₀.₂O₁.₃₇N₀.₁₅ on GaN", "family": "amorphous insulators on GaN and silicon carbide", "design": {"channel": "GaN", "host": "Ga", "guest": "Hf", "share": 0.2, "nitrogen": 0.1}, "what": "one periodic stack of amorphous Ga₀.₈Hf₀.₂O₁.₃₇N₀.₁₅ and GaN(0001), with two interfaces", "formula": "Ga160Hf10H18N128O77", "method": "Quenched from the melt with the learned potential PET-MAD, and partly relaxed in r²SCAN with the channel's inner planes held. The barriers use this stack's line-up, HSE06 edges for the channel, and dielectric-dependent PBE0 edges for the vibrating glass. The channel is two mirrored halves, whose backs are capped with hydrogen and face each other across a gap.", "check_against_measurements": {"summary": "Barriers for holes were compared with 18 photoemission values from three groups, mostly of simple oxides on GaN. A change of insulator within one group's values was 0.63 eV off, against 1.03 eV for predicting no change, but among the metal oxides alone it was hardly better than predicting no change. Barriers for electrons failed the same check (1.6 eV off, no better than no change), and oxynitrides, the interface's own dipole and the other properties are unchecked.", "properties": {"barrier for holes": {"bar": "missed, with an error in a change of 0.63 eV, where 0.5 was allowed and predicting no change gives 1.03", "least_change_taken_as_resolved": "0.65 eV"}}, "failed": {"barrier for electrons": "an error in a change of 1.63 eV, against a bar of 0.50 and 1.60 for predicting no change"}}, "known_limit": "Against 12 measured cases on GaN and SiC, ten of this method's conduction edges were within about 0.8 eV, as often high as low. MgO's was about 3 eV too low, and that of an oxide of Al and Ti 1.5 eV too high. So a change in the barrier for electrons between insulators was no better than predicting none.", "caveats": ["By our own rule, a cell is partly crystallised if its cations' strongest Bragg peak is over half a perfect crystal's. Glassy ones have 0.15 to 0.4 of it, and some lie between.", "The hybrid's gaps of these glasses can miss those of real films by about 2 eV either way. Silica's is 9.9 eV against a measured 8.9 (Afanas'ev and Stesmans, 2000), and MgO's barriers on GaN are 2.3 eV for holes and 0.1 for electrons, against a measured 1.2 and 2.8 (Supardan and colleagues, 2019)."], "against_photoemission": "This very pair wasn't compared. In the check's Ga₂O₃ on GaN, the insulator's conduction edge over the channel's valence edge is 0.38 eV below one group's measured value, and the barrier for holes is within 0.1 eV of one group's measured value. Nitrogen moves the valence edge, and this design may miss by another amount.", "quench_ps": 13.8, "partly_crystallised": false, "strongest_bragg_peak_of_the_cations": 0.207, "barriers_ev": {"electrons": 0.685, "holes": 0.667}, "r2scan_gap_at_one_k_point_ev": 1.817, "largest_force_left_ev_angstrom": 0.075, "structure_from_learned_potential": {"lattice_angstrom": [[9.567, 5.524, 0.0], [-9.567, 5.524, 0.0], [0.0, 0.0, 46.613]], "sites_fractional": [["Ga", 0.9986, 0.4992, 0.6031], ["Ga", 0.1642, 0.8354, 0.6028], ["Ga", 0.9998, 0.0013, 0.6002], ["Ga", 0.1625, 0.3322, 0.6003], ["Ga", 0.3357, 0.6749, 0.6023], ["Ga", 0.329, 0.1644, 0.6021], ["Ga", 0.4924, 0.4965, 0.6048], ["Ga", 0.6674, 0.8347, 0.6021], ["Ga", 0.5011, 0.0035, 0.6011], ["Ga", 0.6642, 0.3352, 0.6004], ["Ga", 0.8278, 0.6611, 0.602], ["Ga", 0.8351, 0.1717, 0.6005], ["N", 0.1662, 0.67, 0.5887], ["N", 0.3321, 0.9992, 0.5886], ["N", 0.165, 0.1667, 0.5869], ["N", 0.3312, 0.5038, 0.5893], ["N", 0.504, 0.8374, 0.5881], ["N", 0.495, 0.3336, 0.5887], ["N", 0.6606, 0.6637, 0.5895], ["N", 0.8317, 0.0014, 0.5883], ["N", 0.6665, 0.1692, 0.5874], ["N", 0.8328, 0.5003, 0.5879], ["N", 0.9956, 0.8293, 0.5883], ["N", 0.9996, 0.3358, 0.5868], ["Ga", 0.1664, 0.6669, 0.5468], ["Ga", 0.3327, 0.9996, 0.5464], ["Ga", 0.1667, 0.1668, 0.5456], ["Ga", 0.3335, 0.5009, 0.5468], ["Ga", 0.5005, 0.8336, 0.5462], ["Ga", 0.4988, 0.3336, 0.5466], ["Ga", 0.6653, 0.6657, 0.5468], ["Ga", 0.833, 0.0001, 0.5461], ["Ga", 0.6667, 0.167, 0.5458], ["Ga", 0.8342, 0.5004, 0.5462], ["Ga", 0.9998, 0.8322, 0.5463], ["Ga", 0.0003, 0.3343, 0.5457], ["N", 0.0, 0.5, 0.5325], ["N", 0.1667, 0.8333, 0.5325], ["N", 0.0, 0.0, 0.5325], ["N", 0.1667, 0.3333, 0.5325], ["N", 0.3333, 0.6667, 0.5325], ["N", 0.3333, 0.1667, 0.5325], ["N", 0.5, 0.5, 0.5325], ["N", 0.6667, 0.8333, 0.5325], ["N", 0.5, 0.0, 0.5325], ["N", 0.6667, 0.3333, 0.5325], ["N", 0.8333, 0.6667, 0.5325], ["N", 0.8333, 0.1667, 0.5325], ["Ga", 0.0, 0.5, 0.4905], ["Ga", 0.1667, 0.8333, 0.4905], ["Ga", 0.0, 0.0, 0.4905], ["Ga", 0.1667, 0.3333, 0.4905], ["Ga", 0.3333, 0.6667, 0.4905], ["Ga", 0.3333, 0.1667, 0.4905], ["Ga", 0.5, 0.5, 0.4905], ["Ga", 0.6667, 0.8333, 0.4905], ["Ga", 0.5, 0.0, 0.4905], ["Ga", 0.6667, 0.3333, 0.4905], ["Ga", 0.8333, 0.6667, 0.4905], ["Ga", 0.8333, 0.1667, 0.4905], ["N", 0.1667, 0.6667, 0.4768], ["N", 0.3333, 1.0, 0.4768], ["N", 0.1667, 0.1667, 0.4768], ["N", 0.3333, 0.5, 0.4768], ["N", 0.5, 0.8333, 0.4768], ["N", 0.5, 0.3333, 0.4768], ["N", 0.6667, 0.6667, 0.4768], ["N", 0.8333, 1.0, 0.4768], ["N", 0.6667, 0.1667, 0.4768], ["N", 0.8333, 0.5, 0.4768], ["N", 0.0, 0.8333, 0.4768], ["N", 1.0, 0.3333, 0.4768], ["Ga", 0.1667, 0.6667, 0.4348], ["Ga", 0.3333, 1.0, 0.4348], ["Ga", 0.1667, 0.1667, 0.4348], ["Ga", 0.3333, 0.5, 0.4348], ["Ga", 0.5, 0.8333, 0.4348], ["Ga", 0.5, 0.3333, 0.4348], ["Ga", 0.6667, 0.6667, 0.4348], ["Ga", 0.8333, 1.0, 0.4348], ["Ga", 0.6667, 0.1667, 0.4348], ["Ga", 0.8333, 0.5, 0.4348], ["Ga", 0.0, 0.8333, 0.4348], ["Ga", 1.0, 0.3333, 0.4348], ["N", 0.0, 0.5, 0.421], ["N", 0.1667, 0.8333, 0.421], ["N", 0.0, 0.0, 0.421], ["N", 0.1667, 0.3333, 0.421], ["N", 0.3333, 0.6667, 0.421], ["N", 0.3333, 0.1667, 0.421], ["N", 0.5, 0.5, 0.421], ["N", 0.6667, 0.8333, 0.421], ["N", 0.5, 0.0, 0.421], ["N", 0.6667, 0.3333, 0.421], ["N", 0.8333, 0.6667, 0.421], ["N", 0.8333, 0.1667, 0.421], ["Ga", 0.0, 0.5, 0.3791], ["Ga", 0.1667, 0.8333, 0.3791], ["Ga", 0.0, 0.0, 0.3791], ["Ga", 0.1667, 0.3333, 0.3791], ["Ga", 0.3333, 0.6667, 0.3791], ["Ga", 0.3333, 0.1667, 0.3791], ["Ga", 0.5, 0.5, 0.3791], ["Ga", 0.6667, 0.8333, 0.3791], ["Ga", 0.5, 0.0, 0.3791], ["Ga", 0.6667, 0.3333, 0.3791], ["Ga", 0.8333, 0.6667, 0.3791], ["Ga", 0.8333, 0.1667, 0.3791], ["N", 0.1667, 0.6667, 0.3653], ["N", 0.3333, 1.0, 0.3653], ["N", 0.1667, 0.1667, 0.3653], ["N", 0.3333, 0.5, 0.3653], ["N", 0.5, 0.8333, 0.3653], ["N", 0.5, 0.3333, 0.3653], ["N", 0.6667, 0.6667, 0.3653], ["N", 0.8333, 1.0, 0.3653], ["N", 0.6667, 0.1667, 0.3653], ["N", 0.8333, 0.5, 0.3653], ["N", 0.0, 0.8333, 0.3653], ["N", 1.0, 0.3333, 0.3653], ["H", 0.3333, 1.0, 0.3434], ["H", 0.1667, 0.1667, 0.3434], ["H", 0.3333, 0.5, 0.3434], ["H", 0.5, 0.8333, 0.3434], ["H", 0.6667, 0.6667, 0.3434], ["H", 0.6667, 0.1667, 0.3434], ["H", 0.8333, 0.5, 0.3434], ["H", 0.0, 0.8333, 0.3434], ["H", 1.0, 0.3333, 0.3434], ["Ga", 0.0072, 0.5009, 0.9996], ["Ga", 0.1677, 0.8352, 0.9994], ["Ga", 0.9988, 0.9996, 0.9984], ["Ga", 0.1698, 0.3318, 0.0011], ["Ga", 0.3343, 0.6649, 0.0026], ["Ga", 0.3348, 0.1643, 0.0003], ["Ga", 0.5019, 0.4953, 0.9998], ["Ga", 0.6639, 0.8329, 0.997], ["Ga", 0.4987, 0.0029, 0.0024], ["Ga", 0.6739, 0.3384, 0.9989], ["Ga", 0.8382, 0.6739, 0.0016], ["Ga", 0.8338, 0.1658, 0.0033], ["N", 0.1676, 0.6678, 0.0138], ["N", 0.3322, 0.999, 0.015], ["N", 0.1654, 0.1634, 0.0132], ["N", 0.3365, 0.4964, 0.0144], ["N", 0.502, 0.8347, 0.0136], ["N", 0.5046, 0.331, 0.0137], ["N", 0.6645, 0.6679, 0.0129], ["N", 0.8309, 0.9953, 0.0132], ["N", 0.668, 0.171, 0.0145], ["N", 0.8405, 0.5048, 0.0131], ["N", 0.0037, 0.8388, 0.0139], ["N", 0.0032, 0.333, 0.0144], ["Ga", 0.1661, 0.6672, 0.0557], ["Ga", 0.3328, 0.9998, 0.0561], ["Ga", 0.1661, 0.1655, 0.0554], ["Ga", 0.3341, 0.4989, 0.0561], ["Ga", 0.5014, 0.8338, 0.0557], ["Ga", 0.5008, 0.3328, 0.0555], ["Ga", 0.6657, 0.667, 0.0552], ["Ga", 0.833, 0.9982, 0.0554], ["Ga", 0.6664, 0.1679, 0.0562], ["Ga", 0.8343, 0.5004, 0.0554], ["Ga", 0.0012, 0.8348, 0.0556], ["Ga", 0.001, 0.3339, 0.0561], ["N", 0.0, 0.5, 0.0694], ["N", 0.1667, 0.8333, 0.0694], ["N", 0.0, 0.0, 0.0694], ["N", 0.1667, 0.3333, 0.0694], ["N", 0.3333, 0.6667, 0.0694], ["N", 0.3333, 0.1667, 0.0694], ["N", 0.5, 0.5, 0.0694], ["N", 0.6667, 0.8333, 0.0694], ["N", 0.5, 0.0, 0.0694], ["N", 0.6667, 0.3333, 0.0694], ["N", 0.8333, 0.6667, 0.0694], ["N", 0.8333, 0.1667, 0.0694], ["Ga", 0.0, 0.5, 0.1114], ["Ga", 0.1667, 0.8333, 0.1114], ["Ga", 0.0, 0.0, 0.1114], ["Ga", 0.1667, 0.3333, 0.1114], ["Ga", 0.3333, 0.6667, 0.1114], ["Ga", 0.3333, 0.1667, 0.1114], ["Ga", 0.5, 0.5, 0.1114], ["Ga", 0.6667, 0.8333, 0.1114], ["Ga", 0.5, 0.0, 0.1114], ["Ga", 0.6667, 0.3333, 0.1114], ["Ga", 0.8333, 0.6667, 0.1114], ["Ga", 0.8333, 0.1667, 0.1114], ["N", 0.1667, 0.6667, 0.1252], ["N", 0.3333, 1.0, 0.1252], ["N", 0.1667, 0.1667, 0.1252], ["N", 0.3333, 0.5, 0.1252], ["N", 0.5, 0.8333, 0.1252], ["N", 0.5, 0.3333, 0.1252], ["N", 0.6667, 0.6667, 0.1252], ["N", 0.8333, 1.0, 0.1252], ["N", 0.6667, 0.1667, 0.1252], ["N", 0.8333, 0.5, 0.1252], ["N", 0.0, 0.8333, 0.1252], ["N", 1.0, 0.3333, 0.1252], ["Ga", 0.1667, 0.6667, 0.1672], ["Ga", 0.3333, 1.0, 0.1672], ["Ga", 0.1667, 0.1667, 0.1672], ["Ga", 0.3333, 0.5, 0.1672], ["Ga", 0.5, 0.8333, 0.1672], ["Ga", 0.5, 0.3333, 0.1672], ["Ga", 0.6667, 0.6667, 0.1672], ["Ga", 0.8333, 1.0, 0.1672], ["Ga", 0.6667, 0.1667, 0.1672], ["Ga", 0.8333, 0.5, 0.1672], ["Ga", 0.0, 0.8333, 0.1672], ["Ga", 1.0, 0.3333, 0.1672], ["N", 0.0, 0.5, 0.1809], ["N", 0.1667, 0.8333, 0.1809], ["N", 0.0, 0.0, 0.1809], ["N", 0.1667, 0.3333, 0.1809], ["N", 0.3333, 0.6667, 0.1809], ["N", 0.3333, 0.1667, 0.1809], ["N", 0.5, 0.5, 0.1809], ["N", 0.6667, 0.8333, 0.1809], ["N", 0.5, 0.0, 0.1809], ["N", 0.6667, 0.3333, 0.1809], ["N", 0.8333, 0.6667, 0.1809], ["N", 0.8333, 0.1667, 0.1809], ["Ga", 0.0, 0.5, 0.2229], ["Ga", 0.1667, 0.8333, 0.2229], ["Ga", 0.0, 0.0, 0.2229], ["Ga", 0.1667, 0.3333, 0.2229], ["Ga", 0.3333, 0.6667, 0.2229], ["Ga", 0.3333, 0.1667, 0.2229], ["Ga", 0.5, 0.5, 0.2229], ["Ga", 0.6667, 0.8333, 0.2229], ["Ga", 0.5, 0.0, 0.2229], ["Ga", 0.6667, 0.3333, 0.2229], ["Ga", 0.8333, 0.6667, 0.2229], ["Ga", 0.8333, 0.1667, 0.2229], ["N", 0.1667, 0.6667, 0.2366], ["N", 0.3333, 1.0, 0.2366], ["N", 0.1667, 0.1667, 0.2366], ["N", 0.3333, 0.5, 0.2366], ["N", 0.5, 0.8333, 0.2366], ["N", 0.5, 0.3333, 0.2366], ["N", 0.6667, 0.6667, 0.2366], ["N", 0.8333, 1.0, 0.2366], ["N", 0.6667, 0.1667, 0.2366], ["N", 0.8333, 0.5, 0.2366], ["N", 0.0, 0.8333, 0.2366], ["N", 1.0, 0.3333, 0.2366], ["H", 0.3333, 1.0, 0.2585], ["H", 0.1667, 0.1667, 0.2585], ["H", 0.3333, 0.5, 0.2585], ["H", 0.5, 0.8333, 0.2585], ["H", 0.6667, 0.6667, 0.2585], ["H", 0.6667, 0.1667, 0.2585], ["H", 0.8333, 0.5, 0.2585], ["H", 0.0, 0.8333, 0.2585], ["H", 1.0, 0.3333, 0.2585], ["O", 0.0203, 0.0759, 0.7382], ["O", 0.8695, 0.379, 0.7418], ["O", 0.333, 0.1565, 0.9613], ["O", 0.4785, 0.699, 0.692], ["O", 0.3209, 0.159, 0.8379], ["N", 0.0119, 0.5025, 0.6432], ["Ga", 0.3334, 0.3394, 0.832], ["O", 0.7229, 0.3005, 0.6892], ["O", 0.9268, 0.1674, 0.8575], ["O", 0.0606, 0.6849, 0.8855], ["O", 0.2117, 0.2101, 0.9122], ["Ga", 0.0684, 0.1651, 0.9363], ["O", 0.6881, 0.0514, 0.6876], ["O", 0.1474, 0.8791, 0.7214], ["O", 0.1428, 0.6089, 0.7417], ["O", 0.1343, 0.2979, 0.6395], ["O", 0.9516, 0.6452, 0.7579], ["O", 0.4462, 0.1583, 0.9152], ["O", 0.5729, 0.4041, 0.9022], ["Ga", 0.8695, 0.2777, 0.8329], ["O", 0.4227, 0.1568, 0.7234], ["Ga", 0.4962, 0.043, 0.727], ["O", 0.8083, 0.7502, 0.7393], ["O", 0.1872, 0.6211, 0.6907], ["N", 0.2992, 0.3029, 0.7427], ["O", 0.7287, 0.881, 0.8422], ["O", 0.5462, 0.1615, 0.795], ["O", 0.469, 0.799, 0.811], ["O", 0.1353, 0.5917, 0.8062], ["Hf", 0.3941, 0.302, 0.9302], ["Ga", 0.1688, 0.6705, 0.6545], ["O", 0.534, 0.0223, 0.6406], ["Ga", 0.6837, 0.1823, 0.6572], ["O", 0.6939, 0.1447, 0.9157], ["Ga", 0.5207, 0.8087, 0.7733], ["Ga", 0.4816, 0.3509, 0.7302], ["O", 0.5029, 0.0987, 0.8613], ["Ga", 0.7696, 0.5926, 0.7655], ["O", 0.0003, 0.4266, 0.8559], ["O", 0.8138, 0.1647, 0.9639], ["Ga", 0.8719, 0.9274, 0.7535], ["Ga", 0.7251, 0.5343, 0.8244], ["O", 0.7074, 0.6537, 0.7987], ["O", 0.9072, 0.579, 0.6986], ["Ga", 0.146, 0.317, 0.723], ["O", 0.0306, 0.4745, 0.9599], ["Ga", 0.6985, 0.5307, 0.9444], ["N", 0.9957, 0.3185, 0.6998], ["Ga", 0.8215, 0.8346, 0.9369], ["O", 0.8333, 0.6967, 0.9626], ["Ga", 0.469, 0.7261, 0.9355], ["O", 0.2434, 0.3725, 0.8643], ["Ga", 0.0156, 0.8267, 0.8792], ["O", 0.4191, 0.9032, 0.7588], ["Hf", 0.2036, 0.074, 0.7305], ["O", 0.7903, 0.6413, 0.6425], ["Ga", 0.2608, 0.2665, 0.6606], ["O", 0.9715, 0.0025, 0.9573], ["O", 0.5358, 0.6203, 0.8648], ["O", 0.725, 0.3814, 0.9587], ["O", 0.281, 0.3952, 0.6895], ["O", 0.115, 0.3809, 0.7596], ["Ga", 0.0159, 0.5015, 0.7115], ["O", 0.9437, 0.8403, 0.6863], ["Ga", 0.963, 0.744, 0.721], ["O", 0.3532, 0.7298, 0.641], ["Ga", 0.2575, 0.3687, 0.7775], ["Ga", 0.3508, 0.5471, 0.8801], ["O", 0.9864, 0.2536, 0.9158], ["O", 0.4318, 0.6631, 0.7499], ["O", 0.3746, 0.4756, 0.8057], ["Ga", 0.545, 0.23, 0.8306], ["Hf", 0.868, 0.3292, 0.9366], ["O", 0.4999, 0.0141, 0.9627], ["Ga", 0.6532, 0.0187, 0.9453], ["O", 0.1804, 0.3269, 0.9606], ["O", 0.6645, 0.3327, 0.64], ["O", 0.7134, 0.9034, 0.7753], ["O", 0.4203, 0.8996, 0.7009], ["Ga", 0.4578, 0.5335, 0.6799], ["O", 0.674, 0.8312, 0.644], ["Ga", 0.8289, 0.8193, 0.6565], ["Hf", 0.7381, 0.4786, 0.6726], ["Ga", 0.7723, 0.8374, 0.8066], ["O", 0.1632, 0.5153, 0.9039], ["O", 0.2875, 0.1369, 0.6404], ["O", 0.5198, 0.4637, 0.9607], ["Hf", 0.1405, 0.0287, 0.8095], ["O", 0.1776, 0.8527, 0.9608], ["Hf", 0.3282, 0.7148, 0.7229], ["Ga", 0.8955, 0.9905, 0.8641], ["O", 0.8662, 0.2831, 0.7947], ["Ga", 0.3119, 0.004, 0.8579], ["O", 0.1557, 0.8313, 0.6441], ["O", 0.247, 0.0371, 0.7737], ["Ga", 0.3755, 0.9906, 0.7889], ["N", 0.8219, 0.6207, 0.8591], ["O", 0.1691, 0.2169, 0.8063], ["O", 0.1819, 0.115, 0.6882], ["Ga", 0.2729, 0.7309, 0.8252], ["O", 0.7958, 0.4674, 0.7964], ["N", 0.3849, 0.8251, 0.9194], ["Ga", 0.9128, 0.5195, 0.8704], ["O", 0.5769, 0.4709, 0.6965], ["O", 0.5462, 0.3954, 0.8369], ["O", 0.3335, 0.6341, 0.9642], ["Ga", 0.2408, 0.7168, 0.8933], ["Ga", 0.803, 0.221, 0.7139], ["O", 0.3995, 0.5437, 0.9188], ["O", 0.2153, 0.9384, 0.8919], ["Ga", 0.01, 0.3407, 0.6581], ["Ga", 0.118, 0.9621, 0.6634], ["O", 0.024, 0.944, 0.8484], ["Hf", 0.6215, 0.2439, 0.8916], ["O", 0.9479, 0.9269, 0.7914], ["N", 0.3434, 0.7032, 0.8613], ["O", 0.9153, 0.9124, 0.8991], ["Ga", 0.5292, 0.7679, 0.8461], ["O", 0.9823, 0.969, 0.639], ["O", 0.6323, 0.4102, 0.754], ["O", 0.843, 0.199, 0.64], ["O", 0.7215, 0.662, 0.9166], ["O", 0.4503, 0.4584, 0.6438], ["Ga", 0.0664, 0.331, 0.8789], ["Ga", 0.2024, 0.4895, 0.9418], ["Hf", 0.0101, 0.4971, 0.7748], ["Hf", 0.5366, 0.8753, 0.668], ["N", 0.2647, 0.9012, 0.8227], ["O", 0.7276, 0.3028, 0.85], ["O", 0.6686, 0.1374, 0.7433], ["Ga", 0.712, 0.2908, 0.7707], ["Ga", 0.6613, 0.5765, 0.8815], ["O", 0.8234, 0.4125, 0.9032], ["Hf", 0.3289, 0.9644, 0.9346], ["N", 0.6559, 0.8475, 0.9525]]}, "structure_after_r2scan": {"lattice_angstrom": [[9.567, 5.524, 0.0], [-9.567, 5.524, 0.0], [0.0, 0.0, 46.613]], "sites_fractional": [["Ga", 0.9993, 0.4986, 0.603], ["Ga", 0.1644, 0.835, 0.6027], ["Ga", 0.9999, 0.001, 0.6003], ["Ga", 0.1625, 0.3314, 0.6005], ["Ga", 0.3362, 0.6745, 0.6023], ["Ga", 0.3292, 0.164, 0.6019], ["Ga", 0.4921, 0.4957, 0.6049], ["Ga", 0.6678, 0.8337, 0.6024], ["Ga", 0.5015, 0.0027, 0.6012], ["Ga", 0.6645, 0.3346, 0.6007], ["Ga", 0.828, 0.6604, 0.6023], ["Ga", 0.835, 0.1712, 0.6007], ["N", 0.1669, 0.6701, 0.5886], ["N", 0.3325, 0.9987, 0.5886], ["N", 0.1649, 0.1661, 0.5869], ["N", 0.3312, 0.5032, 0.5894], ["N", 0.5048, 0.8369, 0.5881], ["N", 0.4956, 0.3332, 0.5888], ["N", 0.6609, 0.663, 0.5896], ["N", 0.8316, 0.0008, 0.5884], ["N", 0.6666, 0.1689, 0.5874], ["N", 0.833, 0.4999, 0.588], ["N", 0.9956, 0.8289, 0.5883], ["N", 0.9998, 0.335, 0.5868], ["Ga", 0.1666, 0.6671, 0.5468], ["Ga", 0.333, 0.9996, 0.5465], ["Ga", 0.1666, 0.1668, 0.5457], ["Ga", 0.3335, 0.5008, 0.547], ["Ga", 0.5008, 0.8337, 0.5463], ["Ga", 0.4991, 0.3336, 0.5467], ["Ga", 0.6654, 0.6657, 0.547], ["Ga", 0.8329, 0.0001, 0.5463], ["Ga", 0.6668, 0.1671, 0.546], ["Ga", 0.834, 0.5003, 0.5464], ["Ga", 0.9996, 0.832, 0.5464], ["Ga", 0.0002, 0.3341, 0.5458], ["N", 0.0, 0.5, 0.5325], ["N", 0.1667, 0.8333, 0.5325], ["N", 0.0, 0.0, 0.5325], ["N", 0.1667, 0.3333, 0.5325], ["N", 0.3333, 0.6667, 0.5325], ["N", 0.3333, 0.1667, 0.5325], ["N", 0.5, 0.5, 0.5325], ["N", 0.6667, 0.8333, 0.5325], ["N", 0.5, 0.0, 0.5325], ["N", 0.6667, 0.3333, 0.5325], ["N", 0.8333, 0.6667, 0.5325], ["N", 0.8333, 0.1667, 0.5325], ["Ga", 0.0, 0.5, 0.4905], ["Ga", 0.1667, 0.8333, 0.4905], ["Ga", 0.0, 0.0, 0.4905], ["Ga", 0.1667, 0.3333, 0.4905], ["Ga", 0.3333, 0.6667, 0.4905], ["Ga", 0.3333, 0.1667, 0.4905], ["Ga", 0.5, 0.5, 0.4905], ["Ga", 0.6667, 0.8333, 0.4905], ["Ga", 0.5, 0.0, 0.4905], ["Ga", 0.6667, 0.3333, 0.4905], ["Ga", 0.8333, 0.6667, 0.4905], ["Ga", 0.8333, 0.1667, 0.4905], ["N", 0.1667, 0.6667, 0.4768], ["N", 0.3333, 1.0, 0.4768], ["N", 0.1667, 0.1667, 0.4768], ["N", 0.3333, 0.5, 0.4768], ["N", 0.5, 0.8333, 0.4768], ["N", 0.5, 0.3333, 0.4768], ["N", 0.6667, 0.6667, 0.4768], ["N", 0.8333, 1.0, 0.4768], ["N", 0.6667, 0.1667, 0.4768], ["N", 0.8333, 0.5, 0.4768], ["N", 0.0, 0.8333, 0.4768], ["N", 1.0, 0.3333, 0.4768], ["Ga", 0.1667, 0.6667, 0.4348], ["Ga", 0.3333, 1.0, 0.4348], ["Ga", 0.1667, 0.1667, 0.4348], ["Ga", 0.3333, 0.5, 0.4348], ["Ga", 0.5, 0.8333, 0.4348], ["Ga", 0.5, 0.3333, 0.4348], ["Ga", 0.6667, 0.6667, 0.4348], ["Ga", 0.8333, 1.0, 0.4348], ["Ga", 0.6667, 0.1667, 0.4348], ["Ga", 0.8333, 0.5, 0.4348], ["Ga", 0.0, 0.8333, 0.4348], ["Ga", 1.0, 0.3333, 0.4348], ["N", 0.0, 0.5, 0.421], ["N", 0.1667, 0.8333, 0.421], ["N", 0.0, 0.0, 0.421], ["N", 0.1667, 0.3333, 0.421], ["N", 0.3333, 0.6667, 0.421], ["N", 0.3333, 0.1667, 0.421], ["N", 0.5, 0.5, 0.421], ["N", 0.6667, 0.8333, 0.421], ["N", 0.5, 0.0, 0.421], ["N", 0.6667, 0.3333, 0.421], ["N", 0.8333, 0.6667, 0.421], ["N", 0.8333, 0.1667, 0.421], ["Ga", 0.0, 0.5, 0.3791], ["Ga", 0.1667, 0.8333, 0.3791], ["Ga", 0.0, 0.0, 0.3791], ["Ga", 0.1667, 0.3333, 0.3791], ["Ga", 0.3333, 0.6667, 0.3791], ["Ga", 0.3333, 0.1667, 0.3791], ["Ga", 0.5, 0.5, 0.3791], ["Ga", 0.6667, 0.8333, 0.3791], ["Ga", 0.5, 0.0, 0.3791], ["Ga", 0.6667, 0.3333, 0.3791], ["Ga", 0.8333, 0.6667, 0.3791], ["Ga", 0.8333, 0.1667, 0.3791], ["N", 0.1667, 0.6667, 0.3653], ["N", 0.3333, 1.0, 0.3653], ["N", 0.1667, 0.1667, 0.3653], ["N", 0.3333, 0.5, 0.3653], ["N", 0.5, 0.8333, 0.3653], ["N", 0.5, 0.3333, 0.3653], ["N", 0.6667, 0.6667, 0.3653], ["N", 0.8333, 1.0, 0.3653], ["N", 0.6667, 0.1667, 0.3653], ["N", 0.8333, 0.5, 0.3653], ["N", 0.0, 0.8333, 0.3653], ["N", 1.0, 0.3333, 0.3653], ["H", 0.3333, 1.0, 0.3434], ["H", 0.1667, 0.1667, 0.3434], ["H", 0.3333, 0.5, 0.3434], ["H", 0.5, 0.8333, 0.3434], ["H", 0.6667, 0.6667, 0.3434], ["H", 0.6667, 0.1667, 0.3434], ["H", 0.8333, 0.5, 0.3434], ["H", 0.0, 0.8333, 0.3434], ["H", 1.0, 0.3333, 0.3434], ["Ga", 0.0071, 0.5005, 0.9995], ["Ga", 0.1678, 0.8346, 0.9991], ["Ga", 0.9991, 0.9993, 0.9983], ["Ga", 0.1695, 0.3311, 0.001], ["Ga", 0.3346, 0.6647, 0.0025], ["Ga", 0.335, 0.1638, 0.0002], ["Ga", 0.5023, 0.495, 0.9996], ["Ga", 0.6643, 0.8328, 0.9967], ["Ga", 0.4987, 0.0027, 0.002], ["Ga", 0.6739, 0.3378, 0.9984], ["Ga", 0.8383, 0.673, 0.0012], ["Ga", 0.8339, 0.1659, 0.0032], ["N", 0.168, 0.6675, 0.0138], ["N", 0.3324, 0.9986, 0.0149], ["N", 0.1657, 0.163, 0.0133], ["N", 0.3368, 0.4959, 0.0144], ["N", 0.5025, 0.8348, 0.0134], ["N", 0.5049, 0.3308, 0.0137], ["N", 0.6649, 0.6677, 0.0128], ["N", 0.8313, 0.9954, 0.0131], ["N", 0.6679, 0.1708, 0.0143], ["N", 0.8403, 0.5042, 0.013], ["N", 0.0036, 0.8383, 0.0137], ["N", 0.0033, 0.3329, 0.0144], ["Ga", 0.1662, 0.6671, 0.0556], ["Ga", 0.3328, 0.9997, 0.056], ["Ga", 0.1661, 0.1655, 0.0554], ["Ga", 0.3342, 0.4989, 0.056], ["Ga", 0.5014, 0.8339, 0.0556], ["Ga", 0.5009, 0.3328, 0.0554], ["Ga", 0.6657, 0.6672, 0.0551], ["Ga", 0.8329, 0.998, 0.0553], ["Ga", 0.6663, 0.168, 0.056], ["Ga", 0.8342, 0.5003, 0.0553], ["Ga", 0.0011, 0.8347, 0.0555], ["Ga", 0.001, 0.3339, 0.0561], ["N", 0.0, 0.5, 0.0694], ["N", 0.1667, 0.8333, 0.0694], ["N", 0.0, 0.0, 0.0694], ["N", 0.1667, 0.3333, 0.0694], ["N", 0.3333, 0.6667, 0.0694], ["N", 0.3333, 0.1667, 0.0694], ["N", 0.5, 0.5, 0.0694], ["N", 0.6667, 0.8333, 0.0694], ["N", 0.5, 0.0, 0.0694], ["N", 0.6667, 0.3333, 0.0694], ["N", 0.8333, 0.6667, 0.0694], ["N", 0.8333, 0.1667, 0.0694], ["Ga", 0.0, 0.5, 0.1114], ["Ga", 0.1667, 0.8333, 0.1114], ["Ga", 0.0, 0.0, 0.1114], ["Ga", 0.1667, 0.3333, 0.1114], ["Ga", 0.3333, 0.6667, 0.1114], ["Ga", 0.3333, 0.1667, 0.1114], ["Ga", 0.5, 0.5, 0.1114], ["Ga", 0.6667, 0.8333, 0.1114], ["Ga", 0.5, 0.0, 0.1114], ["Ga", 0.6667, 0.3333, 0.1114], ["Ga", 0.8333, 0.6667, 0.1114], ["Ga", 0.8333, 0.1667, 0.1114], ["N", 0.1667, 0.6667, 0.1252], ["N", 0.3333, 1.0, 0.1252], ["N", 0.1667, 0.1667, 0.1252], ["N", 0.3333, 0.5, 0.1252], ["N", 0.5, 0.8333, 0.1252], ["N", 0.5, 0.3333, 0.1252], ["N", 0.6667, 0.6667, 0.1252], ["N", 0.8333, 1.0, 0.1252], ["N", 0.6667, 0.1667, 0.1252], ["N", 0.8333, 0.5, 0.1252], ["N", 0.0, 0.8333, 0.1252], ["N", 1.0, 0.3333, 0.1252], ["Ga", 0.1667, 0.6667, 0.1672], ["Ga", 0.3333, 1.0, 0.1672], ["Ga", 0.1667, 0.1667, 0.1672], ["Ga", 0.3333, 0.5, 0.1672], ["Ga", 0.5, 0.8333, 0.1672], ["Ga", 0.5, 0.3333, 0.1672], ["Ga", 0.6667, 0.6667, 0.1672], ["Ga", 0.8333, 1.0, 0.1672], ["Ga", 0.6667, 0.1667, 0.1672], ["Ga", 0.8333, 0.5, 0.1672], ["Ga", 0.0, 0.8333, 0.1672], ["Ga", 1.0, 0.3333, 0.1672], ["N", 0.0, 0.5, 0.1809], ["N", 0.1667, 0.8333, 0.1809], ["N", 0.0, 0.0, 0.1809], ["N", 0.1667, 0.3333, 0.1809], ["N", 0.3333, 0.6667, 0.1809], ["N", 0.3333, 0.1667, 0.1809], ["N", 0.5, 0.5, 0.1809], ["N", 0.6667, 0.8333, 0.1809], ["N", 0.5, 0.0, 0.1809], ["N", 0.6667, 0.3333, 0.1809], ["N", 0.8333, 0.6667, 0.1809], ["N", 0.8333, 0.1667, 0.1809], ["Ga", 0.0, 0.5, 0.2229], ["Ga", 0.1667, 0.8333, 0.2229], ["Ga", 0.0, 0.0, 0.2229], ["Ga", 0.1667, 0.3333, 0.2229], ["Ga", 0.3333, 0.6667, 0.2229], ["Ga", 0.3333, 0.1667, 0.2229], ["Ga", 0.5, 0.5, 0.2229], ["Ga", 0.6667, 0.8333, 0.2229], ["Ga", 0.5, 0.0, 0.2229], ["Ga", 0.6667, 0.3333, 0.2229], ["Ga", 0.8333, 0.6667, 0.2229], ["Ga", 0.8333, 0.1667, 0.2229], ["N", 0.1667, 0.6667, 0.2366], ["N", 0.3333, 1.0, 0.2366], ["N", 0.1667, 0.1667, 0.2366], ["N", 0.3333, 0.5, 0.2366], ["N", 0.5, 0.8333, 0.2366], ["N", 0.5, 0.3333, 0.2366], ["N", 0.6667, 0.6667, 0.2366], ["N", 0.8333, 1.0, 0.2366], ["N", 0.6667, 0.1667, 0.2366], ["N", 0.8333, 0.5, 0.2366], ["N", 0.0, 0.8333, 0.2366], ["N", 1.0, 0.3333, 0.2366], ["H", 0.3333, 1.0, 0.2585], ["H", 0.1667, 0.1667, 0.2585], ["H", 0.3333, 0.5, 0.2585], ["H", 0.5, 0.8333, 0.2585], ["H", 0.6667, 0.6667, 0.2585], ["H", 0.6667, 0.1667, 0.2585], ["H", 0.8333, 0.5, 0.2585], ["H", 0.0, 0.8333, 0.2585], ["H", 1.0, 0.3333, 0.2585], ["O", 0.0203, 0.0698, 0.738], ["O", 0.87, 0.3763, 0.7422], ["O", 0.3328, 0.1538, 0.9613], ["O", 0.4797, 0.6993, 0.6921], ["O", 0.3191, 0.1544, 0.8378], ["N", 0.0171, 0.5029, 0.6429], ["Ga", 0.3337, 0.3337, 0.8321], ["O", 0.7238, 0.2995, 0.6895], ["O", 0.9309, 0.1644, 0.8574], ["O", 0.0669, 0.6856, 0.8845], ["O", 0.2153, 0.2101, 0.9123], ["Ga", 0.0709, 0.1635, 0.9361], ["O", 0.6929, 0.0512, 0.6874], ["O", 0.1511, 0.8771, 0.7219], ["O", 0.1445, 0.6058, 0.7419], ["O", 0.1347, 0.2964, 0.6396], ["O", 0.9546, 0.644, 0.7583], ["O", 0.4497, 0.1581, 0.9154], ["O", 0.5789, 0.4054, 0.9029], ["Ga", 0.8732, 0.2739, 0.8331], ["O", 0.4241, 0.1563, 0.7235], ["Ga", 0.4969, 0.0424, 0.7276], ["O", 0.809, 0.746, 0.7393], ["O", 0.1895, 0.6237, 0.6908], ["N", 0.2989, 0.3007, 0.7425], ["O", 0.7307, 0.8781, 0.8423], ["O", 0.547, 0.1574, 0.7951], ["O", 0.4701, 0.7944, 0.8113], ["O", 0.1377, 0.5894, 0.8065], ["Hf", 0.3973, 0.3002, 0.9303], ["Ga", 0.1711, 0.6714, 0.6546], ["O", 0.537, 0.0214, 0.6404], ["Ga", 0.6849, 0.1814, 0.6576], ["O", 0.6969, 0.1428, 0.9153], ["Ga", 0.5205, 0.805, 0.7735], ["Ga", 0.4822, 0.3498, 0.7306], ["O", 0.5023, 0.0963, 0.8619], ["Ga", 0.7712, 0.5882, 0.7656], ["O", 0.0034, 0.4238, 0.8559], ["O", 0.8151, 0.1649, 0.9639], ["Ga", 0.8723, 0.923, 0.7537], ["Ga", 0.727, 0.5297, 0.8246], ["O", 0.7093, 0.6492, 0.7989], ["O", 0.9086, 0.5774, 0.6988], ["Ga", 0.1482, 0.3188, 0.723], ["O", 0.0326, 0.4741, 0.9602], ["Ga", 0.6984, 0.5283, 0.9436], ["N", 0.9974, 0.319, 0.6998], ["Ga", 0.8218, 0.8329, 0.937], ["O", 0.8341, 0.694, 0.9622], ["Ga", 0.4707, 0.7262, 0.9355], ["O", 0.2453, 0.3696, 0.8644], ["Ga", 0.0197, 0.8265, 0.8796], ["O", 0.4191, 0.9003, 0.7592], ["Hf", 0.2048, 0.0717, 0.7308], ["O", 0.7911, 0.6397, 0.6428], ["Ga", 0.2627, 0.2675, 0.6608], ["O", 0.9736, 0.0009, 0.9574], ["O", 0.5404, 0.6174, 0.8646], ["O", 0.7258, 0.3795, 0.9582], ["O", 0.2813, 0.3964, 0.6895], ["O", 0.1157, 0.3787, 0.7599], ["Ga", 0.0182, 0.5009, 0.7117], ["O", 0.9486, 0.8399, 0.6865], ["Ga", 0.966, 0.7423, 0.7215], ["O", 0.3557, 0.7317, 0.6408], ["Ga", 0.2578, 0.3649, 0.7776], ["Ga", 0.3567, 0.5435, 0.8798], ["O", 0.9866, 0.2485, 0.9157], ["O", 0.431, 0.6607, 0.7498], ["O", 0.3783, 0.4705, 0.8058], ["Ga", 0.5492, 0.2256, 0.8308], ["Hf", 0.8731, 0.3296, 0.9364], ["O", 0.5011, 0.0136, 0.9624], ["Ga", 0.6556, 0.0194, 0.9453], ["O", 0.18, 0.3249, 0.9607], ["O", 0.667, 0.3329, 0.6401], ["O", 0.7128, 0.8974, 0.7752], ["O", 0.4235, 0.9016, 0.701], ["Ga", 0.4585, 0.5335, 0.6801], ["O", 0.6762, 0.8303, 0.6442], ["Ga", 0.8316, 0.8184, 0.6571], ["Hf", 0.7389, 0.4773, 0.6732], ["Ga", 0.7728, 0.8326, 0.8066], ["O", 0.1579, 0.5105, 0.9047], ["O", 0.2872, 0.1372, 0.6401], ["O", 0.5206, 0.4624, 0.9606], ["Hf", 0.1408, 0.0255, 0.8096], ["O", 0.178, 0.8498, 0.9606], ["Hf", 0.3294, 0.7163, 0.7232], ["Ga", 0.8976, 0.9875, 0.8641], ["O", 0.868, 0.2787, 0.7949], ["Ga", 0.3117, 0.0017, 0.8582], ["O", 0.157, 0.8314, 0.6438], ["O", 0.2481, 0.0346, 0.7741], ["Ga", 0.3755, 0.9871, 0.7894], ["N", 0.8257, 0.6174, 0.8591], ["O", 0.1679, 0.2129, 0.8061], ["O", 0.186, 0.1156, 0.6884], ["Ga", 0.2749, 0.7273, 0.8257], ["O", 0.7969, 0.4628, 0.7965], ["N", 0.3875, 0.8251, 0.9189], ["Ga", 0.9181, 0.5187, 0.8706], ["O", 0.5767, 0.4694, 0.6965], ["O", 0.5486, 0.3899, 0.8373], ["O", 0.3359, 0.6345, 0.9642], ["Ga", 0.2432, 0.7101, 0.8935], ["Ga", 0.805, 0.2204, 0.7143], ["O", 0.3984, 0.5426, 0.9188], ["O", 0.216, 0.9413, 0.8926], ["Ga", 0.0116, 0.341, 0.6583], ["Ga", 0.1216, 0.9638, 0.6633], ["O", 0.0249, 0.9395, 0.8486], ["Hf", 0.6247, 0.2425, 0.8915], ["O", 0.9487, 0.9231, 0.7915], ["N", 0.346, 0.6972, 0.8614], ["O", 0.9172, 0.9107, 0.8994], ["Ga", 0.5318, 0.7643, 0.8461], ["O", 0.9832, 0.9674, 0.6391], ["O", 0.6335, 0.4071, 0.754], ["O", 0.8445, 0.2014, 0.6399], ["O", 0.7192, 0.6623, 0.9165], ["O", 0.4491, 0.4573, 0.6438], ["Ga", 0.0688, 0.3284, 0.8791], ["Ga", 0.2057, 0.4887, 0.9419], ["Hf", 0.0123, 0.4938, 0.7751], ["Hf", 0.539, 0.8753, 0.6682], ["N", 0.266, 0.8972, 0.8232], ["O", 0.7301, 0.296, 0.8503], ["O", 0.6694, 0.1339, 0.7435], ["Ga", 0.7141, 0.2867, 0.7711], ["Ga", 0.6665, 0.5754, 0.8814], ["O", 0.8272, 0.4116, 0.9031], ["Hf", 0.3292, 0.9632, 0.9342], ["N", 0.6575, 0.8479, 0.9526]]}, "definitions": "The barrier for holes is the channel's valence edge less the insulator's, and that for electrons is the insulator's conduction edge less the channel's. By our own rule, the glass's valence edge passes over one filled level for every 20 anions, which in oxides usually puts it 0.2 to 0.7 eV under the highest, and with nitrogen can put it further. Its conduction edge passes over up to as many empty levels that are spread over fewer than ten atoms.", "run_times": ["r²SCAN and HSE06 on the channel's crystal (4 atoms): 11 s on 16 vCPUs (Intel Xeon).", "melt, quench and vibrations of the glass with PET-MAD, 6 runs (116 atoms): 2,248 to 2,426 s each on 4 vCPUs (AMD EPYC).", "r²SCAN relaxation of the glass in the DFT code, 6 runs (116 atoms): 146 to 1,427 s each on 16 vCPUs (AMD EPYC, Intel Xeon).", "levels of the glass in the DFT code, once with HSE06 and twice with dielectric-dependent PBE0, 6 runs (116 atoms): 472 to 779 s each on 16 vCPUs (AMD EPYC, Intel Xeon).", "melt and quench of the insulator on the channel with PET-MAD, 10 runs (303 atoms): 1,149 to 3,155 s each on 16 vCPUs (AMD EPYC, Intel Xeon).", "r²SCAN relaxation of the stack in the DFT code, 10 runs (393 atoms): 376 to 1,009 s each on 16 vCPUs (AMD EPYC, Intel Xeon)."]}